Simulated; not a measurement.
{"formula": "KAuI2Br", "space_group": "I4/mmm", "property": "Bader charges", "method": {"name": "r²SCAN+rVV10, with Bader's analysis of the density", "program": "our DFT code", "known_error": "In our tests on over 100 crystals, our DFT code's and VASP's mean charges of an element differed by 0.01 e in the median, and by about 0.3 e at most, in perchlorates, where our DFT code's match a calculation with all the electrons."}, "notes": ["Sites are numbered by element in the order of the structure's list, and are given only where an element's atoms differ by 0.05 e or more.", "A Bader charge is not an oxidation state: in a salt it's usually smaller, and in an alloy it also counts how the atoms share the space.", "Our own script averages the atoms' charges, and gives any maximum of the density on a bond between two like atoms of a non-metal or metalloid to those atoms.", "The values leave out spin–orbit coupling."], "caution": "The crystal's structure or ground state is in some doubt; see the notes after the results.", "structure": {"cell": {"a": 8.099, "c": 11.181}, "sites": [["K", "4d", 0, 0.5, 0.25], ["Au", "2a", 0, 0, 0], ["Au", "2b", 0, 0, 0.5], ["I", "8h", 0.2341, 0.2341, 0], ["Br", "4e", 0, 0, 0.2807]], "relaxed_in": "r²SCAN+rVV10", "starting_structure": "a calculated one from the Open Quantum Materials Database"}, "values": {"mean_charges_e": {"K": 0.9, "Au": 0.16, "I": -0.29, "Br": -0.47}, "charges_of_unlike_sites_e": {"Au1": 0.12, "Au2": 0.2}, "mean_basin_volumes_Å3": {"K": 26.9, "Au": 21.9, "I": 47.5, "Br": 39.6}}, "ground_state": {"method": "r²SCAN+rVV10", "program": "our DFT code", "energy_above_hull_meV_per_atom": 54, "magnetic_order": "none"}, "notes_on_the_results": {"notes": ["The remaining notes are on the crystal's structure and ground state.", "In r²SCAN+rVV10, a gap as narrow as this crystal's is often half the real one, or less."]}, "run_times": {"this_property": ["Our DFT code, r²SCAN+rVV10 single point with Bader charges (10 atoms, 5×5×5 k-mesh): 57 s on 4 vCPUs (Intel Xeon)."]}}